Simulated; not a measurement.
{"formula": "Rh4IrGa5", "space_group": "P4/mmm", "property": "electric field gradients and quadrupole couplings", "method": {"name": "r²SCAN", "program": "dft", "known_error": "In our tests on 74 crystals, 83 quadrupole couplings of various elements lay typically 10% from the measured ones, and within 25% four times in five, though small ones can be far off."}, "notes": ["Spin–orbit coupling is left out, which can move the gradients at and beside Ir. In our tests it moved some heavy elements' by next to nothing, and Bi's in Bi₂Se₃ by over half."], "caution": "Some of these results are doubtful; see the notes after them.", "structure": {"cell": {"a": 3.007, "c": 15.04}, "sites": [["Rh", "2g", 0, 0, 0.2009], ["Rh", "2g", 0, 0, 0.4003], ["Ir", "1a", 0, 0, 0], ["Ga", "1d", 0.5, 0.5, 0.5], ["Ga", "2h", 0.5, 0.5, 0.102], ["Ga", "2h", 0.5, 0.5, 0.3008]], "relaxed_in": "r²SCAN", "starting_structure": "a calculated one from the Alexandria database"}, "values": {"sites": null}, "ground_state": {"method": "r²SCAN", "program": "dft", "energy_above_hull_meV_per_atom": 1, "magnetic_order": "none"}, "notes_on_the_results": {"notes": ["The gradients are for atoms at rest. Vzz is the tensor's principal value of largest size, in 10²¹ V/m², and η its asymmetry. C_Q is the size of eQVzz/h, for ¹⁹¹Ir, which has spin 3/2 and Q = +816 mb (Stone, IAEA, INDC(NDS)-0833, 2021). A site's number counts its element's sites in the structure's order. None is given as a value, since a gradient at Ir didn't settle.", "The gradient at Ir didn't settle, since its Vzz of about −0.30 changes by 0.10 on a coarser mesh of k-points.", "Vzz at other sites: Rh1 +0.32, Rh2 −0.25, Ga1 +0.03, Ga2 −0.08, Ga3 −0.02.", "At another element's site that isn't called unsure, a coarser mesh of k-points may change the gradient by up to a quarter, or by 0.04 × 10²¹ V/m² where it is small."]}, "run_times": {"this_property": ["r²SCAN single point with electric field gradients (10 atoms, 2,888 k-points, 800 eV cutoff): 65 s on 16 vCPUs (AMD EPYC).", "r²SCAN single point with electric field gradients (10 atoms, 1,350 k-points, 800 eV cutoff): 2.2 min on 4 vCPUs (AMD EPYC).", "Together these used 26 vCPU-minutes."]}}